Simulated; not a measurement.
{"formula": "Ti8ZnSb2", "space_group": "C2/m", "property": "altermagnetism and spin splitting", "method": {"name": "r²SCAN", "program": "dft", "known_error": "Its classing of a given order agreed with a second analysis for all 137 antiferromagnets in our tests, so it is as sure as the calculated order and structure."}, "notes": ["The values leave out spin–orbit coupling.", "The remaining notes are on the crystal's structure and ground state.", "r²SCAN can give a metal moments that are too large, or that the real one lacks, and can choose the wrong order."], "caution": "The crystal's structure or ground state is in some doubt; see the notes after the results.", "values": {"is_altermagnet": false, "largest_spin_moment_within_a_sphere_μB": 0.94}, "structure": {"cell": {"a": 15.505, "b": 3.881, "c": 6.997, "beta": 110.63}, "sites": [["Ti", "4i", 0.0795, 0, 0.4449], ["Ti", "4i", 0.1738, 0, 0.9223], ["Ti", "4i", 0.3586, 0, 0.7941], ["Ti", "4i", 0.4592, 0, 0.2419], ["Zn", "2a", 0, 0, 0], ["Sb", "4i", 0.2921, 0, 0.337]], "relaxed_in": "r²SCAN", "starting_structure": "a calculated one from the Alexandria database"}, "ground_state": {"method": "r²SCAN", "program": "dft", "energy_above_hull_meV_per_atom": 85, "magnetic_order": "antiferromagnetic"}, "notes_on_the_results": {"notes": ["In the calculated order, spins are opposed in all of the Ti3–Ti4 pairs at 2.92 Å and in all at 2.97 Å. An element's sites are numbered as they come in the structure. The real crystal's pattern can be another.", "It isn't an altermagnet, since a translation takes one spin's atoms to the other's, which makes the two spins' bands the same at every k-point. None of the orders that were searched is one.", "The remaining notes are on the crystal's structure and ground state.", "In its magnetic order, a distortion strains the crystal by up to 0.3% and shifts atoms by up to 0.01 Å, which is averaged out in the structure that is given."]}}